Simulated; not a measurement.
{"material": "amorphous SiO₂/largely crystalline HfO₂ with an oxide layer of 75% Zr and 25% La", "family": "dipole layers between amorphous silica and largely crystalline hafnia", "design": {"dopant": "La", "codopant": "Zr", "share": 75}, "added_cations_1e14_per_cm2": {"La": 1.81, "Zr": 5.44}, "method": "Learned potentials made this structure. NEP89 quenched the two films, and PET-MAD relaxed them, and then, with every mass set to 25 u, melted the middle of the stack at 5000 K, held it at 3200 K for 4.5 ps, cooled it to 1400 K in 9 ps and then to 100 K, and relaxed it. r²SCAN at 500 eV (PAW, Γ point, dipole correction) then relaxed it for up to 12 steps, towards 0.12 eV/Å. Atoms tagged 0 stayed where the potentials put them, and those tagged 2 moved as one body. The undoped stacks' and crystalline oxides' values were calculated beforehand in the DFT code, with the same PAW files. A threshold shift is the vacuum step of a blank, which is the same stack with a layer of HfO₂, less this stack's.", "check_against_measurements": "This method missed its check: for six elements, differences between mean shifts were 0.32 V off, where 0.25 was allowed and predicting no change gives 0.44. That supports a large change's direction, and not its size. The other quantities are unchecked. No measured shift was compared for Zr.", "limits": "There is no silicon channel, gate metal or fixed charge, and the layer was put at the interface by hand. The potentials have no explicit long-range electrostatics. PET-MAD's energies favour large dipoles more than r²SCAN's do, so it probably exaggerates differences between layers. The slab's free faces can set its gap. The melt's height is fixed by an assumed volume for each oxide, which the added thickness mostly repeats.", "note": "This is one small glass. Its step scatters from glass to glass by 0.6 to 1.2 V, depending on the layer, so only the mean of many is a prediction. A state's shares are as the DFT code divides it among the atoms, and another division would give other shares.", "zero_of_the_shifts": "The blank only adds HfO₂ to HfO₂, which should shift nothing, yet its vacuum step lies 0.26 ± 0.05 V from that of the stack with no layer, for an unknown cause. So the zero of these shifts is unsure by about that much, and those from the blank were mostly more negative than the measured ones. This layer's mean shift is negative from the blank and positive from the stack with no layer, so the calculation doesn't show which way it moves a threshold.", "threshold_shift_of_all_cells_V": {"mean": -0.254, "standard_error": 0.067, "cells": 128, "mean_from_the_stack_with_no_layer": 0.01}, "r2SCAN": {"vacuum_step_hafnia_less_silica_eV": -2.311, "slab_gap_eV": 3.885, "highest_filled_state_shares": {"O": 0.96, "Si": 0.04, "Hf": 0.0, "La": 0.0, "Zr": 0.01}, "lowest_empty_state_shares": {"O": 0.37, "Si": 0.01, "Hf": 0.07, "La": 0.37, "Zr": 0.18}, "threshold_shift_V": 0.631, "largest_force_left_eV_per_angstrom": 0.116, "dopants": {"La": {"effective_coordination_number": 5.43, "oxygen_bond_angstrom": 2.46, "share_of_its_oxygens_on_Si": 0.36, "share_of_its_oxygens_on_Hf": 0.73}, "Zr": {"effective_coordination_number": 5.33, "oxygen_bond_angstrom": 2.09, "share_of_its_oxygens_on_Si": 0.52, "share_of_its_oxygens_on_Hf": 0.44}}, "Si_O_Si_bridges": 40, "oxygens_on_one_Si": 16, "O_O_bonds": 0}, "structure_from_the_learned_potentials": {"cell_angstrom": [10.5, 10.5, 29.0], "elements": "O O Si O O Si O Si Si O O O Si O O O O O O O O O O Si O O O O O Si Si O Si Si O O O O Si O O O O Si Si O Si Si Si O O Si Si O Si O O O Si O O O Si O Si O O Si O O O Si O O Hf O O O Hf O Hf O O O O O O Hf O O Hf O O O O O Hf O Hf O Hf O Hf O Hf Hf O Hf Hf Hf O Hf O O Hf O O Hf O Hf O Hf O O O O O O O O Hf Hf O Hf O O O O Hf O Hf O O O O La O O Zr O O Zr Zr O O O O O O O Zr Zr O O Zr O La", "tags": "10111001000001111011110001100110010111100010001010000010110100100001101012122121121112211211112112221122221222212121212211221221111211122221121211111111111111111111111", "positions_angstrom": [[6.734, 7.385, 11.134], [4.267, 9.809, 8.608], [3.392, 1.647, 11.424], [1.201, 2.41, 14.91], [3.818, 1.744, 15.111], [1.011, 0.326, 6.561], [6.202, 9.382, 6.688], [6.238, 1.794, 12.414], [4.406, 6.244, 7.03], [1.91, 1.123, 5.46], [3.037, 5.492, 7.42], [6.726, 3.792, 5.0], [10.164, 8.204, 6.448], [1.084, 6.531, 9.787], [8.995, 3.331, 13.954], [2.725, 0.685, 10.282], [8.154, 5.953, 12.868], [7.624, 4.59, 7.418], [2.555, 8.574, 9.976], [8.916, 3.925, 10.953], [1.053, 4.324, 11.725], [4.881, 1.102, 11.824], [8.337, 10.475, 7.678], [10.288, 6.881, 8.99], [7.386, 8.302, 8.727], [1.87, 4.016, 9.157], [8.379, 9.416, 11.073], [5.408, 3.419, 7.282], [9.9, 5.67, 7.984], [2.201, 7.181, 10.736], [6.896, 6.92, 12.691], [10.489, 1.35, 7.266], [3.357, 1.663, 5.986], [2.298, 4.368, 10.698], [8.288, 2.269, 6.347], [0.343, 5.95, 13.945], [3.124, 5.833, 10.847], [3.645, 2.455, 18.257], [7.89, 8.084, 10.244], [9.252, 4.658, 5.496], [2.946, 2.609, 7.267], [0.332, 9.541, 5.835], [5.804, 3.253, 12.989], [2.288, 4.052, 7.596], [7.985, 3.82, 6.028], [8.599, 2.178, 8.982], [7.905, 2.966, 10.207], [4.647, 9.438, 7.067], [2.773, 9.983, 9.18], [0.233, 6.815, 5.813], [1.908, 10.267, 7.785], [6.268, 4.406, 8.271], [8.918, 1.454, 7.585], [4.84, 5.424, 5.664], [2.691, 2.475, 14.19], [10.433, 8.205, 8.062], [1.633, 7.585, 12.182], [6.581, 3.802, 9.706], [7.622, 9.087, 7.342], [9.161, 7.088, 10.132], [4.16, 0.255, 6.214], [5.475, 5.844, 8.238], [0.334, 1.029, 15.166], [4.175, 7.852, 6.82], [10.364, 5.351, 6.452], [8.543, 8.26, 6.289], [1.026, 4.237, 6.595], [0.812, 7.478, 13.574], [5.474, 6.308, 13.212], [4.233, 2.712, 5.07], [7.315, 1.843, 11.212], [5.255, 3.833, 5.685], [8.158, 7.73, 20.075], [6.717, 0.71, 23.939], [6.885, 2.59, 19.912], [6.72, 4.209, 23.949], [1.466, 0.708, 23.94], [8.595, 1.998, 19.11], [2.761, 9.45, 23.571], [5.784, 5.942, 18.353], [7.091, 6.058, 19.931], [9.487, 2.458, 22.18], [6.128, 0.704, 20.146], [0.663, 5.269, 18.118], [1.391, 10.4, 15.542], [9.158, 7.71, 23.992], [6.765, 5.956, 21.988], [4.334, 4.326, 18.631], [5.952, 8.8, 17.999], [6.762, 9.459, 21.982], [1.695, 5.854, 19.847], [0.396, 0.64, 20.301], [9.746, 1.222, 16.405], [5.584, 7.729, 20.308], [6.766, 2.466, 21.986], [7.158, 8.368, 13.556], [7.022, 4.895, 16.923], [1.514, 5.954, 21.988], [2.764, 2.453, 23.574], [6.718, 7.711, 23.941], [6.871, 9.339, 19.714], [8.123, 4.321, 19.966], [8.013, 9.456, 23.566], [4.234, 9.452, 22.18], [0.1, 0.707, 22.466], [8.014, 2.456, 23.57], [3.828, 7.743, 16.433], [8.014, 5.956, 23.573], [2.762, 5.951, 23.575], [0.099, 7.706, 22.467], [3.907, 7.704, 23.998], [1.936, 8.82, 16.558], [3.912, 4.202, 24.0], [0.658, 9.561, 18.244], [5.348, 7.704, 22.47], [0.326, 4.262, 20.398], [4.236, 5.954, 22.187], [9.954, 0.734, 18.448], [1.465, 7.703, 23.943], [0.102, 4.207, 22.47], [6.47, 6.177, 15.57], [1.951, 9.531, 19.91], [9.158, 0.704, 23.991], [9.485, 9.458, 22.174], [5.565, 4.228, 20.365], [3.906, 0.698, 23.993], [1.516, 2.463, 21.986], [3.112, 5.955, 18.264], [2.896, 4.181, 20.099], [3.0, 0.648, 20.232], [4.264, 7.672, 18.583], [5.353, 4.206, 22.474], [6.576, 0.947, 16.293], [2.051, 2.323, 19.887], [3.138, 9.33, 18.195], [4.238, 2.456, 22.186], [1.512, 9.454, 21.984], [9.162, 4.205, 23.994], [5.348, 0.704, 22.468], [0.316, 7.55, 20.122], [9.66, 7.821, 18.525], [1.469, 4.206, 23.948], [8.586, 9.632, 18.533], [9.486, 5.956, 22.184], [0.671, 2.43, 18.388], [1.757, 5.543, 15.972], [2.872, 7.667, 20.118], [6.494, 3.422, 15.448], [5.171, 4.623, 14.282], [10.07, 8.526, 13.469], [7.077, 0.897, 13.544], [8.107, 2.104, 15.222], [9.702, 3.989, 18.634], [8.446, 6.096, 18.097], [3.425, 3.201, 10.988], [9.694, 0.709, 14.039], [6.181, 3.27, 18.103], [1.9, 7.739, 14.766], [0.496, 7.476, 16.949], [4.461, 4.35, 16.446], [8.583, 9.749, 12.991], [5.046, 2.162, 16.607], [2.52, 1.642, 12.81], [8.688, 3.714, 16.807], [9.689, 4.629, 12.642], [3.133, 4.065, 14.131], [5.85, 8.38, 15.663]]}, "structure_after_r2SCAN": {"cell_angstrom": [10.5, 10.5, 29.0], "elements": "O O Si O O Si O Si Si O O O Si O O O O O O O O O O Si O O O O O Si Si O Si Si O O O O Si O O O O Si Si O Si Si Si O O Si Si O Si O O O Si O O O Si O Si O O Si O O O Si O O Hf O O O Hf O Hf O O O O O O Hf O O Hf O O O O O Hf O Hf O Hf O Hf O Hf Hf O Hf Hf Hf O Hf O O Hf O O Hf O Hf O Hf O O O O O O O O Hf Hf O Hf O O O O Hf O Hf O O O O La O O Zr O O Zr Zr O O O O O O O Zr Zr O O Zr O La", "tags": "10111001000001111011110001100110010111100010001010000010110100100001101012122121121112211211112112221122221222212121212211221221111211122221121211111111111111111111111", "positions_angstrom": [[6.748, 7.312, 11.115], [4.267, 9.809, 8.608], [3.425, 1.585, 11.381], [1.294, 2.275, 14.911], [3.909, 1.6, 15.017], [1.011, 0.326, 6.561], [6.202, 9.382, 6.688], [6.272, 1.695, 12.367], [4.406, 6.244, 7.03], [1.91, 1.123, 5.46], [3.037, 5.492, 7.42], [6.726, 3.792, 5.0], [10.164, 8.204, 6.448], [1.094, 6.496, 9.757], [9.079, 3.217, 13.903], [2.712, 0.64, 10.269], [8.188, 5.856, 12.847], [7.624, 4.59, 7.418], [2.567, 8.534, 9.951], [8.929, 3.896, 10.926], [1.114, 4.249, 11.722], [4.906, 1.007, 11.784], [8.337, 10.475, 7.678], [10.288, 6.881, 8.99], [7.386, 8.302, 8.727], [1.882, 3.985, 9.157], [8.382, 9.369, 11.058], [5.408, 3.419, 7.282], [9.9, 5.67, 7.984], [2.219, 7.131, 10.693], [6.936, 6.822, 12.656], [10.489, 1.35, 7.266], [3.357, 1.663, 5.986], [2.347, 4.314, 10.682], [8.288, 2.269, 6.347], [0.383, 5.857, 13.919], [3.146, 5.788, 10.816], [3.768, 2.207, 18.186], [7.889, 8.041, 10.226], [9.252, 4.658, 5.496], [2.946, 2.609, 7.267], [0.332, 9.541, 5.835], [5.833, 3.15, 12.94], [2.288, 4.052, 7.596], [7.985, 3.82, 6.028], [8.599, 2.178, 8.982], [7.893, 2.955, 10.189], [4.647, 9.438, 7.067], [2.768, 9.948, 9.162], [0.233, 6.815, 5.813], [1.908, 10.267, 7.785], [6.268, 4.406, 8.271], [8.918, 1.454, 7.585], [4.84, 5.424, 5.664], [2.76, 2.361, 14.149], [10.433, 8.205, 8.062], [1.637, 7.524, 12.14], [6.579, 3.809, 9.71], [7.622, 9.087, 7.342], [9.17, 7.061, 10.137], [4.16, 0.255, 6.214], [5.475, 5.844, 8.238], [0.438, 0.878, 15.113], [4.175, 7.852, 6.82], [10.364, 5.351, 6.452], [8.543, 8.26, 6.289], [1.026, 4.237, 6.595], [0.84, 7.381, 13.535], [5.52, 6.228, 13.223], [4.233, 2.712, 5.07], [7.329, 1.8, 11.163], [5.255, 3.833, 5.685], [8.265, 7.498, 20.014], [6.843, 0.449, 23.854], [7.0, 2.339, 19.818], [6.846, 3.948, 23.864], [1.592, 0.447, 23.854], [8.716, 1.754, 19.035], [2.887, 9.189, 23.485], [5.89, 5.69, 18.294], [7.212, 5.819, 19.856], [9.613, 2.197, 22.095], [6.254, 0.453, 20.069], [0.779, 5.014, 18.034], [1.493, 10.245, 15.488], [9.285, 7.449, 23.906], [6.891, 5.695, 21.902], [4.442, 4.083, 18.568], [6.05, 8.546, 17.907], [6.888, 9.198, 21.897], [1.804, 5.6, 19.76], [0.511, 0.391, 20.219], [9.841, 1.027, 16.346], [5.694, 7.483, 20.221], [6.892, 2.205, 21.9], [7.217, 8.263, 13.523], [7.145, 4.694, 16.867], [1.64, 5.693, 21.902], [2.89, 2.192, 23.488], [6.844, 7.45, 23.856], [6.977, 9.091, 19.614], [8.235, 4.074, 19.872], [8.139, 9.195, 23.481], [4.36, 9.191, 22.095], [0.226, 0.446, 22.381], [8.14, 2.195, 23.485], [3.854, 7.468, 16.365], [8.14, 5.696, 23.487], [2.889, 5.69, 23.49], [0.225, 7.446, 22.381], [4.033, 7.443, 23.912], [2.006, 8.641, 16.497], [4.038, 3.941, 23.914], [0.76, 9.326, 18.175], [5.474, 7.443, 22.384], [0.45, 3.998, 20.316], [4.362, 5.693, 22.102], [10.063, 0.494, 18.366], [1.592, 7.442, 23.857], [0.229, 3.946, 22.385], [6.565, 5.989, 15.542], [2.066, 9.291, 19.832], [9.284, 0.443, 23.906], [9.611, 9.197, 22.089], [5.684, 3.968, 20.289], [4.032, 0.438, 23.908], [1.642, 2.202, 21.901], [3.227, 5.704, 18.214], [3.012, 3.932, 20.034], [3.118, 0.403, 20.164], [4.36, 7.42, 18.502], [5.479, 3.945, 22.388], [6.685, 0.758, 16.194], [2.174, 2.079, 19.802], [3.254, 9.102, 18.122], [4.365, 2.195, 22.101], [1.638, 9.194, 21.898], [9.288, 3.944, 23.908], [5.474, 0.443, 22.382], [0.423, 7.296, 20.053], [9.762, 7.592, 18.468], [1.595, 3.945, 23.863], [8.692, 9.397, 18.463], [9.612, 5.696, 22.098], [0.796, 2.172, 18.305], [1.885, 5.398, 15.887], [2.98, 7.426, 20.042], [6.585, 3.249, 15.384], [5.255, 4.49, 14.265], [10.088, 8.418, 13.475], [7.143, 0.807, 13.471], [8.218, 1.958, 15.154], [9.826, 3.731, 18.555], [8.557, 5.879, 18.036], [3.474, 3.144, 10.968], [9.796, 0.608, 13.976], [6.294, 3.037, 18.015], [1.954, 7.631, 14.702], [0.611, 7.254, 16.902], [4.544, 4.135, 16.392], [8.629, 9.669, 12.958], [5.152, 1.958, 16.52], [2.545, 1.562, 12.762], [8.795, 3.486, 16.747], [9.742, 4.541, 12.597], [3.198, 3.948, 14.104], [5.869, 8.187, 15.55]]}, "run_times": ["melt and quench of 2 cells with the learned potential PET-MAD, 64 runs (167 atoms): 2,457 to 5,868 s each on 4 vCPUs (AMD EPYC, Intel Xeon).", "r²SCAN relaxation, 128 runs (167 atoms): 83 to 925 s each on 16 vCPUs (AMD EPYC, Intel Xeon).", "HSE06 single point, 4 runs (167 atoms): 431 to 597 s each on 16 vCPUs (AMD EPYC)."]}